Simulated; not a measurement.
{"formula": "FrRuS2", "space_group": "Immm", "property": "relaxed structure and formation energy", "method": {"name": "r²SCAN+rVV10", "program": "dft", "known_error": "On compounds with a large volume per atom in our tests, it missed measured formation enthalpies by 0.06 eV per atom and volumes by 1.7% on average."}, "notes": ["A learned potential took the relaxation's first steps, and DFT finished it. No distortion of lower symmetry was looked for, except any that an order of spins or orbitals brings, so the crystal may be unstable against one.", "The values with spin–orbit coupling rest on a further run, with no atom moved and the spins started along c. All the others leave it out.", "The hull is built from a list of measured and predicted phases of these elements, in the same method. Most of those were relaxed by a learned potential and then loosely by DFT, which in a few left the potential's cell as it was.", "A label such as S1 counts that element's sites, in the structure's order.", "Our list of phases has no other structure of this formula, so none was compared.", "Nearly all the compounds of Fr from which the hull is built are copies of like elements' compounds, so a missing competing phase is likelier than usual.", "Francium has no stable isotope, so this crystal is radioactive.", "Its gap is called direct or indirect in the zone of the magnetic cell, which is twice as large as the crystal's primitive cell and folds its bands.", "The magnetic orders were compared without spin–orbit coupling, which is strong on Ru, and can change which is lowest.", "r²SCAN+rVV10 can choose the wrong magnetic order, or give one to a crystal that really has none."], "caution": "Some of these results are doubtful; see the notes after them.", "structure": {"cell": {"a": 5.419, "b": 7.121, "c": 12.092}, "sites": [["Fr", "4i", 0, 0, 0.3322], ["Ru", "4e", 0.2494, 0, 0], ["S", "4g", 0, 0.2528, 0], ["S", "4j", 0.5, 0, 0.1493]], "relaxed_in": "r²SCAN+rVV10", "before_relaxation": {"source": "a guess, made by putting other elements into another crystal's structure, with its cell estimated from like compounds, by learned potentials and a fit to DFT's volumes", "space_group": "Immm", "cell": {"a": 5.532, "b": 7.127, "c": 12.161}, "sites": [["Fr", "4i", 0, 0, 0.3301], ["Ru", "4e", 0.2493, 0, 0], ["S", "4g", 0, 0.2537, 0], ["S", "4j", 0.5, 0, 0.1487]]}}, "values": {"formation_energy_eV_per_atom": -0.792, "energy_above_hull_meV_per_atom": 69, "band_gap_eV": 0.18, "gap_is_direct": false, "least_direct_gap_eV": 0.24, "density_g_per_cm3": 5.53, "volume_Å3_per_atom": 29.16, "magnetic_order": "antiferromagnetic", "kind_of_order_is_decided_in_this_method": true, "net_moment_μB_per_formula_unit": 0.0, "formation_energy_with_spin_orbit_eV_per_atom": -0.794, "band_gap_with_spin_orbit_eV": 0.18, "dimensions_of_bonding": 3, "is_polar": false, "nearest_neighbours_Å": {"Ru–S": 2.25, "Fr–S": 3.5}, "neighbours": {"Fr": "8 S (2 at 3.50, 2 at 3.57 and 4 at 3.82 Å) [2 more S at 4.40 Å]", "Ru": "4 S (2 at 2.25 and 2 at 2.26 Å) and 2 Ru at 2.70 and 2.72 Å [RuS₄ tetrahedron]", "S1": "2 Ru at 2.25 Å (74° apart) and 4 Fr at 3.82 Å", "S2": "2 Ru at 2.26 Å (74° apart) and 4 Fr (2 at 3.50 and 2 at 3.57 Å)"}, "lowest_mixture_of_other_formulas": [{"formula": "RuS2", "space_group": "Pa-3", "share_of_atoms": 0.562, "formation_energy_eV_per_atom": -0.74, "structure_is_from": "the Materials Project"}, {"formula": "Fr2S", "space_group": "Pnma", "share_of_atoms": 0.375, "formation_energy_eV_per_atom": -1.187, "structure_is_by_analogy": true}, {"formula": "Ru", "share_of_atoms": 0.062}], "energy_above_that_mixture_meV_per_atom": 69}, "notes_on_the_results": {"notes": ["Through its 4 S, Ru shares edges with 2 Ru. That count leaves out Fr.", "The formation energy is relative to bcc Fr (a calculated form, as the solid has never been made), hcp Ru and orthorhombic S₈.", "The relaxed crystal is itself among the listed phases, one built by analogy with a form of CsFeS₂.", "Spin–orbit coupling changes the gap by at most a third, and on average narrows the direct gaps by under a third of the least one, so the bands are taken not to be inverted by it.", "Calculated moments can open a gap as narrow as this crystal's in one that is really a metal, as r²SCAN's do in TaSe₂, though a real gap may also be wider."]}, "run_times": {"relaxation_and_ground_state": ["The learned potential PET-MAD, first guess at the structure, which DFT may not use (8 atoms): 14 s on 4 vCPUs (AMD EPYC).", "r²SCAN+rVV10 single point, 6 runs (8 atoms): from 22 s (135 k-points, light settings) to 4.8 min (135 k-points, spin-polarised, light settings) on 4 vCPUs (Intel Xeon), summing to 9.2 min.", "r²SCAN+rVV10 single point, 17 runs (spin-polarised): from 21 s (8 atoms, 240 k-points, light settings) to 5.9 min (32 atoms, 80 k-points) on 16 vCPUs (Intel Xeon), summing to 28 min.", "r²SCAN+rVV10 relaxation, 5 runs: from 50 s (8 atoms, 147 k-points, 5 steps) to 14 min (32 atoms, 24 k-points, spin-polarised, 5 steps) on 16 vCPUs (Intel Xeon), summing to 24 min.", "r²SCAN+rVV10 single point with band energies, 3 runs (16 atoms, spin-polarised): from 50 s (30 k-points, bands at 15 k-points) to 2.8 min (160 k-points, bands at 103 k-points) on 16 vCPUs (Intel Xeon), summing to 5.2 min.", "r²SCAN+rVV10+SOC single point with band energies, 2 runs (16 atoms, 30 k-points): 4.0 min (bands at 15 k-points) and 25 min (with a search for the band edges over many further k-points) on 16 vCPUs (Intel Xeon).", "Together these used 24 vCPU-hours."]}}